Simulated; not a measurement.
{"title": "On GaN(0001), with three Cl for every four top Ga atoms, one Ga atom takes 1 HCOO in exchange for the surface's halide", "sort": "ligand exchange", "process": "A model of a step in thermal atomic layer etching. Materials and reagents are varied systematically, so this pair needn't be a known or workable etch.", "surface": "GaN(0001), with three Cl for every four top Ga atoms. The reacting atom is one of the top Ga atoms, chosen for its bonds to Cl. It starts with 3 N and 2 Cl as neighbours, of which no Cl is terminal.", "notation": "Each energy is that of its equation's right side less the left, so it's negative where energy is released. What isn't in square brackets is a gas.", "series": [{"series": "On chlorides, heavier halides and chlorinated surfaces, a metal atom takes 1 HCOO in exchange for the surface's halide", "what_changes": "the surface", "here": "GaN(0001), with three Cl for every four top Ga atoms"}, {"series": "On GaN(0001), with three Cl for every four top Ga atoms, one Ga atom takes 1 of an anionic ligand in exchange for the surface's halide", "what_changes": "the ligand", "here": "HCOO"}, {"series": "On GaN(0001), with three Cl for every four top Ga atoms, one Ga atom takes one HCOO after another", "what_changes": "their number", "here": 1}], "method": {"slab": "The slab was cut from the bulk crystal, with 4 bilayers, and H on three in four of the back's N atoms, which fills its bands. The lowest 2 bilayers and those H are held. For this record DFT relaxed all but the 57 held atoms of the slab's 114 (Ga₄₈N₄₈H₉Cl₉), in a periodic cell of 11.01 by 11.01 Å at 120° (1.05 nm²) that is 32.5 Å high.", "dft": "Plane-wave PAW DFT in our DFT code, with a cutoff of 570 eV (around which the plane waves fade out), a 2×2 mesh of k-points shifted from Γ by 0.5 and 0.5 of a step, Gaussian smearing of 0.02 eV and a dipole correction. Each gas is one molecule in a box, at the same cutoff. Structures were converged on r²SCAN+rVV10's own forces, to 0.03 eV/Å unless a doubt says otherwise, by our optimiser, in which a learned potential only chooses the next point. Each energy is then a single point with a search for lower electronic states, magnetic ones included. The values in HSE06-D3(BJ), rev-vdW-DF2, RPBE and ωB97M-V are such single points on r²SCAN+rVV10's structures, and not those methods' own minima or saddles. RPBE has no dispersion term, so can put a state that dispersion binds, as it does a large adsorbed molecule, far too high.", "search": "Each changed surface was searched with the potential PET-MAD-S 1.6, learned from r²SCAN without spin, with D3(BJ) added, in 144 relaxations from random starts, short hot dynamics, ligands placed anew and hops of anions. Only forms in which every ligand is whole and bonded to the reacting atom, and no other metal atom has moved by over 1.6 Å, were counted. Molecules' shapes and spins were searched with the learned potential OrbMol-v2. DFT relaxed the lowest one or few of each, and its own lowest is given. A lower form may exist."}, "known_errors": ["This sort missed our check against the temperatures at which chlorosilanes and TiCl₄ begin to etch fluoride powders, which tests only an order. Over 17 cases, the energy of an atom's whole removal from one flat face in r²SCAN+rVV10 put 28 of 38 like pairs (74%) in the measured order, where the mark was 75% and chance gives 50%. Those cases rest on seven slabs, and no other ligand or sort of surface was tested.", "A search with twice the effort and another seed led DFT to a form of one of the changed surfaces over 0.1 eV lower in 11 of 46 repeated cases (by up to 1.33 eV). Those repeats were made without any deeper search. On halides, slabs with 1.5 to 2.1 times the atoms changed 12 cases' energies by 0.076 eV on average (2.1% of their mean size), and by at most 0.22. VASP, on the same structures and where it found the same total moments, changed 26 cases' energies by 0.035 eV on average (1.3% of their mean size), and by at most 0.18. A finer k-mesh changed 24 cases' energies by 0.007 eV on average (0.2% of their mean size), and by at most 0.08.", "With two or more ligands on the atom, one search alone can miss a far lower form. ", "Molecules and crystals passed our check of the changes between like cases, against measured or tabulated enthalpies, which include the vibrations that these energies lack. r²SCAN+rVV10's mean errors, with their shares of the enthalpies' mean size, were 0.17 eV (5%) for 19 sublimations of halides, 0.10 eV (9%) for 13 gaseous dimers and adducts, 0.31 eV (33%) for 9 gas reactions that each exchange two to four F for Cl (half of it from InF₃ alone) and 0.33 eV (35%) for 4 reactions that form gaseous acetylacetonates. In the first two groups its values mostly lie above the enthalpies. On r²SCAN+rVV10's structures the four shares were 4, 8, 50 and 52% in HSE06-D3(BJ); 11, 10, 39 and 46% in rev-vdW-DF2; 43, 42, 41 and 53% in RPBE; 4, 5, 35 and 24% in ωB97M-V.", "Energies are electronic ones, extrapolated to no smearing, with no zero-point, thermal or entropy terms and no spin–orbit coupling. They hold for this slab and coverage, and the slab's size wasn't varied for this case.", "These are differences between minima. No barrier was calculated, nor any decomposition of the ligands, and each gas is the one written molecule, though some would condense or form larger ones."], "doubts": ["The slab is undoped, so the field of the crystal's spontaneous polarisation isn't screened by carriers."], "values": [{"quantity": "energy to take up the last ligand from its acid", "definition": "[the starting surface] + HCOOH → [the surface with 1 HCOO on its Ga atom and 1 Cl fewer] + HCl", "eV": {"r²SCAN+rVV10": -0.67, "HSE06-D3(BJ)": -0.52, "rev-vdW-DF2": -0.44, "RPBE": -0.08, "ωB97M-V": -0.71}, "agreement": "The 4 methods with dispersion agree on the sign, and span 0.27 eV, or 40% of r²SCAN+rVV10's value. RPBE, without dispersion, has the same sign as r²SCAN+rVV10."}], "notes": ["With 1 HCOO, 1 of the surface's own Cl has gone to a new site, and that state's energy includes this, on which the methods can differ much."], "states": {"about": "All of these are r²SCAN+rVV10's, unless a key names another method. An atom's number is its place in the cell, and a bonded neighbour is any atom within about 1.3 times the sum of the covalent radii. A slab's gap and edges are those of the whole thin slab at its k-points, surface states and underside included, so they aren't the material's own. Those points omit Γ, so they can overstate even the slab's gap, and serve only to compare states. The dipole is the whole cell's, and is positive where its positive end is on top. Numbers differ from state to state. Positions are those of the reacting atom, its ligands and their bonded neighbours, or of the atoms around a vacancy, with the vacuum along +z.", "each": [{"state": "the starting surface", "formula": "Ga₄₈N₄₈H₉Cl₉", "bonded_neighbours_Å": {"Ga90": "N74 1.95, N78 1.97, N81 1.98, Cl111 2.58, Cl107 2.64"}, "bonds_that_tie_it_to_the_surface_Å": {"Ga90": [1.95, 1.97, 1.98, 2.58, 2.64]}, "bader_charges_e": {"Ga90": 1.68}, "gap_eV": {"r²SCAN+rVV10": 3.03, "HSE06-D3(BJ)": 3.75}, "band_edges_from_the_vacuum_eV": {"r²SCAN+rVV10": {"highest_filled": -7.92, "lowest_empty": -4.89}, "HSE06-D3(BJ)": {"highest_filled": -8.5, "lowest_empty": -4.75}}, "dipole_e_Å": -2.03, "positions_Å": "N74 3.71 -0.10 14.73; N78 3.63 3.10 14.79; N81 6.39 1.68 14.70; Ga90 4.57 1.50 15.44; Cl107 2.76 0.96 17.29; Cl111 6.00 0.35 17.26"}, {"state": "the surface with 1 HCOO on its Ga atom and 1 Cl fewer", "formula": "Ga₄₈CH₁₀N₄₈O₂Cl₈", "other_starts_relaxed_by_dft_lie_higher_by_eV": [0.0, 0.0, 0.09], "bonded_neighbours_Å": {"Ga90": "O114 1.89, N81 1.92, N74 1.92, N78 1.93"}, "bonds_that_tie_it_to_the_surface_Å": {"Ga90": [1.92, 1.92, 1.93]}, "ligands'_bonds_to_metal_atoms_Å": ["HCOO: O114–Ga90 1.89, O116–Ga91 1.92"], "rise_from_its_starting_place_Å": -0.17, "bader_charges_e": {"Ga90": 1.75, "O114": -1.26, "O116": -1.27, "sum over the ligands": -0.67}, "gap_eV": {"r²SCAN+rVV10": 2.59, "HSE06-D3(BJ)": 3.33}, "band_edges_from_the_vacuum_eV": {"r²SCAN+rVV10": {"highest_filled": -7.35, "lowest_empty": -4.75}, "HSE06-D3(BJ)": {"highest_filled": -7.95, "lowest_empty": -4.62}}, "dipole_e_Å": -1.96, "positions_Å": "N74 3.73 0.06 14.64; N78 3.62 3.21 14.69; N81 6.44 1.61 14.72; Ga90 4.60 1.65 15.27; Ga91 4.60 4.74 15.40; O114 4.54 1.88 17.15; C115 4.50 2.99 17.74; O116 4.54 4.14 17.23; H117 4.43 2.95 18.83"}, {"state": "HCOOH", "formula": "CH₂O₂", "bonded_neighbours_Å": {"H1": "O2 0.97"}, "bader_charges_e": {"H1": 0.59, "O4": -1.21}}, {"state": "HCl", "formula": "HCl", "bonded_neighbours_Å": {"H1": "Cl2 1.28"}, "bader_charges_e": {"H1": 0.29, "Cl2": -0.29}}]}, "run_times": ["r²SCAN+rVV10 relaxation in our DFT code, with the learned potential PET-MAD choosing the steps, 5 runs (114 to 117 atoms): 104 to 238 s each on 16 vCPUs (AMD EPYC, Intel Xeon).", "r²SCAN+rVV10 single point in our DFT code, with a search for lower electronic states, 5 runs (114 to 117 atoms): 192 to 303 s each on 16 vCPUs (AMD EPYC, Intel Xeon).", "search for low forms with the learned potential PET-MAD and D3(BJ), 2 runs (114 to 117 atoms): 1,769 to 3,644 s each on 16 vCPUs (AMD EPYC).", "rev-vdW-DF2 single point in our DFT code, with a search for lower electronic states, 2 runs (114 to 117 atoms): 173 to 240 s each on 16 vCPUs (Intel Xeon).", "RPBE single point in our DFT code, with a search for lower electronic states, 2 runs (114 to 117 atoms): 128 to 406 s each on 16 vCPUs (AMD EPYC, Intel Xeon).", "HSE06-D3(BJ) single point in our DFT code, with a search for lower electronic states, 2 runs (114 to 117 atoms): 27 to 36 s each on one H100.", "ωB97M-V single point in our DFT code, with a search for lower electronic states, 2 runs (114 to 117 atoms): 77 s each on one H100.", "search for a molecule's low forms with the learned potential OrbMol-v2, 2 runs (2 to 5 atoms): 9 to 11 s each on 8 vCPUs (AMD EPYC).", "r²SCAN+rVV10 relaxation of a molecule in our DFT code, with the learned potential OrbMol-v2 choosing the steps, 2 runs (2 to 5 atoms): 13 to 16 s each on 16 vCPUs (AMD EPYC).", "r²SCAN+rVV10 single point of a molecule in our DFT code, with a search for lower electronic states, 2 runs (2 to 5 atoms): 37 to 40 s each on 8 vCPUs (AMD EPYC).", "rev-vdW-DF2 single point of a molecule in our DFT code, with a search for lower electronic states, 2 runs (2 to 5 atoms): 21 s each on 8 vCPUs (AMD EPYC).", "RPBE single point of a molecule in our DFT code, with a search for lower electronic states, 2 runs (2 to 5 atoms): 9 to 13 s each on 8 vCPUs (AMD EPYC).", "HSE06-D3(BJ) single point of a molecule in our DFT code, with a search for lower electronic states, 2 runs (2 to 5 atoms): 17 to 28 s each on 8 vCPUs (AMD EPYC).", "ωB97M-V single point of a molecule in our DFT code, with a search for lower electronic states, 2 runs (2 to 5 atoms): 60 to 72 s each on 8 vCPUs (AMD EPYC)."]}